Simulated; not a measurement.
{"molecule": "MoF4(NH2)", "what": "The cross section and rate for the ionisation of amidotetrafluoromolybdenum by electrons, with its polarisability, in the gas", "formula": "H2F4MoN", "ligands": {"NH2": "amido"}, "about": "Each species is calculated as one molecule in vacuum, in its lowest form found. Molecules are chosen to fill series, and some have never been made.", "series": ["The ions of MF4(NH2), in the gas", "The ions of MoF4X, in the gas", "The ions of MoFₙ(NH2), in the gas"], "method": {"structure": "The lowest form found of the neutral, a doublet, from starts that the learned potential OrbMol-v2 proposed. It was relaxed in ωB97X-D3(BJ), in PySCF.", "cross_section": "The binary-encounter-Bethe (BEB) model of Kim and Rudd (Phys. Rev. A 50, 3954), a formula with no fitted constant, on the binding and kinetic energies of Hartree–Fock orbitals from PySCF 2.15.1. Those are in def2-TZVP. The level with the largest share (98%) of the orbital that ωB97X-D3(BJ)'s ion lacks is moved to ωB97M-V's vertical ionisation energy, as is any that lies above that, and the others keep Hartree–Fock's energies, which are often too deep. The rates depend strongly on those levels, so they're rougher than the peak. It's the total over all the ions that a collision gives, but leaves out excitation followed by autoionisation. Orbitals of like energies are listed together. Atoms beyond Ne have that basis uncontracted, and SBKJC core potentials, after Huo and Kim (Chem. Phys. Lett. 319, 576). Ionisation from those cores is left out.", "on_G₀W₀'s_levels": "The same sum, on ωB97X-D3(BJ)'s orbitals in that basis, with their binding energies from PySCF's G₀W₀ (density-fitted, by analytic continuation), and with no level moved. Each estimates a band of the photoelectron spectrum, without spin–orbit coupling, though beyond about 20 eV a real band often breaks up into satellites. Levels that DFT puts deeper than 40 eV only keep DFT's energies, and are marked so. A level's make-up is Löwdin's, in the free atoms' orbitals. Each spin has levels of its own, which only roughly stand for the ion's multiplets.", "dipole_and_polarisability": "ωB97M-V without its VV10 term, in PySCF, with all electrons in x2c-TZVPPall and diffuse functions. The polarisability is the electronic part alone, from the dipole in small static fields."}, "checks_against_measurements": ["On 1 measured peak cross section of a transition metal's compound, BEB on Hartree–Fock's levels is off by 0.30 Å² (2.0%), but that is too few to judge. BEB on G₀W₀'s levels is off by 9.7%.", "The rates, and the cross sections away from the peak, aren't checked.", "On 23 measured first photoelectron bands of transition metals' compounds (mostly closed shells), G₀W₀ is off by a mean of 0.25 eV (2.6%) and at most 0.7 eV, which passes the limit of 5% that was set beforehand. Their deeper levels aren't checked.", "On 16 measured polarisabilities (of hydrides, halides, three metallocenes and OsO4), ωB97M-V is off by a mean of 0.31 Å³ (3.6%), which passes the limit of 6% that was set beforehand, as do its trends. It had no case like this one, so this counts as unchecked."], "doubts": ["Some of these results are doubtful; see the notes after them."], "vertical_ionisation_energy_eV": {"ωB97M-V": 9.93, "PBE0-D3(BJ)": 9.78, "r²SCAN-D4": 9.31, "B2GP-PLYP-D3(BJ)": 9.55, "CCSD(T)": 9.72}, "Hartree–Fock_orbitals_[binding_eV,kinetic_eV,electrons]": [[13.1, 45.9, 1], [13.5, 79.4, 1, "moved to the ionisation energy"], [13.7, 45.9, 1], [16.8, 78.3, 2], [16.9, 85.8, 6], [17.1, 63.1, 1], [17.4, 60.0, 1], [17.9, 78.4, 2], [18.2, 84.9, 2], [18.7, 77.9, 3], [19.0, 66.9, 1], [19.7, 74.7, 6], [20.4, 39.3, 1], [20.6, 78.5, 2], [21.2, 46.0, 1], [32.3, 52.6, 2], [41.4, 108.2, 2], [42.5, 106.1, 4], [43.5, 105.5, 2], [55.1, 51.0, 2], [56.9, 51.5, 2], [57.9, 50.8, 2], [88.1, 33.4, 2], [425.4, 601.9, 2], [715.6, 1013.4, 8]], "BEB_cross_section_Å²": {"10 eV": 0.00235, "12 eV": 0.0755, "15 eV": 0.268, "20 eV": 1.12, "30 eV": 4.02, "50 eV": 7.22, "70 eV": 8.63, "100 eV": 9.32, "200 eV": 8.61, "500 eV": 5.7, "1000 eV": 3.63}, "its_peak": {"eV": 114, "Å²": 9.37}, "BEB_rate_coefficient_for_Maxwellian_electrons_m³_per_s": {"kT = 2 eV": {"value": 5e-17, "with_the_methods'_highest_and_lowest_ionisation_energies": [5e-17, 6.6e-17]}, "kT = 3 eV": {"value": 5.3e-16, "with_the_methods'_highest_and_lowest_ionisation_energies": [5.3e-16, 6.1e-16]}, "kT = 5 eV": {"value": 5e-15, "with_the_methods'_highest_and_lowest_ionisation_energies": [5e-15, 5.3e-15]}, "kT = 10 eV": {"value": 3.8e-14, "with_the_methods'_highest_and_lowest_ionisation_energies": [3.8e-14, 3.9e-14]}}, "on_G₀W₀'s_levels": {"G₀W₀_levels_[binding_eV,kinetic_eV,electrons,make-up]": [[9.9, 77.6, 1, "63% Mo 4d, 30% F 2p"], [12.1, 51.0, 2, "76% N 2p"], [14.2, 88.2, 3, "98% F 2p"], [14.6, 85.4, 6, "94% F 2p"], [15.1, 83.2, 1, "89% F 2p"], [15.4, 70.6, 2, "64% F 2p, 29% N 2p"], [15.7, 83.6, 3, "94% F 2p"], [16.2, 72.2, 3, "71% F 2p"], [17.0, 71.5, 6, "67% F 2p, 24% Mo 4d"], [17.7, 79.1, 2, "74% F 2p"], [18.7, 38.9, 2, "58% N 2p, 24% H 1s"], [28.0, 53.3, 2, "63% N 2s, 27% H 1s"], [35.3, 110.2, 2, "97% F 2s"], [36.1, 107.5, 4, "89% F 2s"], [36.9, 106.7, 2, "88% F 2s"], [48.9, 50.4, 2, "96% Mo 4p", "DFT's"], [50.1, 50.5, 4, "95% Mo 4p", "DFT's"], [76.8, 33.4, 2, "97% Mo 4s", "DFT's"], [393.8, 601.4, 2, "100% N 1s", "DFT's"], [673.9, 1012.9, 8, "100% F 1s", "DFT's"]], "BEB_cross_section_Å²": {"10 eV": 0.00355, "12 eV": 0.0787, "15 eV": 0.44, "20 eV": 2.34, "30 eV": 5.89, "50 eV": 9.53, "70 eV": 11.0, "100 eV": 11.7, "200 eV": 10.5, "500 eV": 6.8, "1000 eV": 4.3}, "its_peak": {"eV": 106, "Å²": 11.7}, "BEB_rate_coefficient_for_Maxwellian_electrons_m³_per_s": {"kT = 2 eV": 8.5e-17, "kT = 3 eV": 9.5e-16, "kT = 5 eV": 8.4e-15, "kT = 10 eV": 5.7e-14}, "agreement": "Its first level, at 9.90 eV, is within 1% of ωB97M-V's vertical ionisation energy. Its peak is 24% above that on Hartree–Fock's levels, and its rate at kT = 3 eV is 78% above theirs."}, "in_ωB97M-V": {"dipole_moment_D": 2.83, "mean_polarisability_Å³": 7.71}, "atoms_in_ωB97X-D3(BJ)_Å": "Mo 0.000 0.000 0.000; F 0.192 0.443 -1.758; F 1.851 -0.301 0.142; F -1.845 0.354 -0.094; F -0.334 -1.547 0.905; N 0.186 1.467 1.128; H -0.601 2.045 1.393; H 1.080 1.739 1.515", "notes_on_the_results": {"doubts": ["CCSD(T) is unsure, since its triples move it by 0.69 eV for the vertical ionisation energy."]}, "run_times": ["ωB97X-D3(BJ) relaxations of a neutral species, with its vibrations, and its single points in four functionals and with spin–orbit coupling, and its ions at that structure, its Hartree–Fock orbitals and its dipole in small fields, in PySCF (8 atoms): 876 s on 8 vCPUs (AMD EPYC).", "ωB97X-D3(BJ) single points of a neutral and its cation, with the neutral's Hartree–Fock orbitals and G0W0 levels, in PySCF (8 atoms): 119 s on 4 vCPUs (Intel Xeon)."]}